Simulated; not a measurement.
{"formula": "Ba3LaInSe6", "space_group": "R-3c", "property": "relaxed structure and formation energy", "method": {"name": "r²SCAN+rVV10", "program": "dft"}, "notes": ["A learned potential took the relaxation's first steps, and DFT finished it. No distortion of lower symmetry was looked for, except any that an order of spins or orbitals brings, so the crystal may be unstable against one.", "The hull is built from a list of measured and predicted phases of these elements, in the same method. Most of those were relaxed by a learned potential and then loosely by DFT, which in a few left the potential's cell as it was.", "The formation energy is relative to bcc Ba, double hcp La, fcc In and trigonal Se.", "Our list of phases has no other structure of this formula, so none was compared.", "The gap in r²SCAN+rVV10 is typically 20 to 30% too narrow, by our tests."], "values": {"formation_energy_eV_per_atom": -2.041, "energy_above_hull_meV_per_atom": 0, "cohesive_energy_eV_per_atom": 4.75, "band_gap_eV": 2.04, "gap_is_direct": false, "least_direct_gap_eV": 2.09, "density_g_per_cm3": 5.64, "volume_Å3_per_atom": 30.51, "magnetic_order": "none", "dimensions_of_bonding": 3, "is_polar": false, "nearest_neighbours_Å": {"In–Se": 2.78, "La–Se": 3.0, "Ba–Se": 3.32}, "neighbours": {"Ba": "8 Se at 3.32 to 3.46 Å", "La": "6 Se at 3.00 Å [distorted LaSe₆ trigonal prism]", "In": "6 Se at 2.78 Å [InSe₆ octahedron]", "Se": "1 In at 2.78 Å, 1 La at 3.00 Å and 4 Ba at 3.32 to 3.46 Å"}, "shortest_distances_of_other_pairs_Å": {"La–In": 3.67}, "lowest_mixture_of_other_formulas": [{"formula": "Ba2LaInSe5", "space_group": "Cmc2_1", "share_of_atoms": 0.818, "formation_energy_eV_per_atom": -1.953, "structure_is_from": "Alexandria"}, {"formula": "BaSe", "space_group": "Fm-3m", "share_of_atoms": 0.182, "formation_energy_eV_per_atom": -2.395, "structure_is_from": "the Materials Project"}], "energy_above_that_mixture_meV_per_atom": -8}, "structure": {"cell": {"a": 12.593, "c": 14.663}, "sites": [["Ba", "18e", 0.3829, 0, 0.25], ["La", "6a", 0, 0, 0.25], ["In", "6b", 0, 0, 0], ["Se", "36f", 0.0302, 0.1902, 0.3872]], "relaxed_in": "r²SCAN+rVV10", "before_relaxation": {"source": "a guess, made by putting other elements into another crystal's structure, and relaxing or resizing it with learned potentials", "space_group": "R-3c", "cell": {"a": 12.682, "c": 14.712}, "sites": [["Ba", "18e", 0.3814, 0, 0.25], ["La", "6a", 0, 0, 0.25], ["In", "6b", 0, 0, 0], ["Se", "36f", 0.0294, 0.1885, 0.3873]]}}, "notes_on_the_results": {"notes": ["Through its 8 Se, Ba shares faces with 4 Ba and 2 In, edges with 4 Ba and 3 La, and corners with 4 Ba, 2 La and 2 In. Through its 6 Se, La shares faces with 2 In, edges with 9 Ba, and corners with 6 Ba. Through its 6 Se, In shares faces with 6 Ba and 2 La, and corners with 6 Ba.", "The relaxed crystal is itself among the listed phases, one built by analogy with a form of Ba₃SmInS₆.", "No moments survive from a start with parallel spins.", "The band gap is indirect, from the zone-boundary point k = (0.5, 0.5, 0) to Γ. The least direct gap lies at Γ. Here k is in the reciprocal axes of the conventional cell."], "on_the_method": {"known_error": "On compounds with a large volume per atom in our tests, it missed measured formation enthalpies by 0.06 eV per atom and volumes by 1.7% on average. Its competing phases and elements may have used any of our builds. Put on one zero, their energies agreed within 0.13 meV per atom in nine of ten, but about one magnetic run in fifty ended in another state."}}, "run_times": {"relaxation_and_ground_state": ["The learned potential PET-MAD, first guess at the structure, which DFT may not use (22 atoms): 12 s on 4 vCPUs (AMD EPYC).", "r²SCAN+rVV10 single point, 2 runs (22 atoms): 12 s (3×3×3 k-mesh, spin-polarised) and 13 s (54 k-points) on 16 vCPUs (AMD EPYC).", "r²SCAN+rVV10 relaxation (22 atoms, 3×3×3 k-mesh, 5 steps): 14 s on 16 vCPUs (AMD EPYC).", "r²SCAN+rVV10 single point with band energies, 2 runs (22 atoms, 3×3×3 k-mesh): 10 s (bands at 9 k-points) and 18 s (bands at 28 k-points) on 16 vCPUs (AMD EPYC).", "Together these used 19 vCPU-minutes."]}}